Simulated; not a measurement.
{"material": "amorphous SiO₂/largely crystalline HfO₂ with an oxide layer of 50% Eu and 50% Lu, at 10.9×10¹⁴ cations/cm²", "family": "thinner and thicker dipole layers between amorphous silica and largely crystalline hafnia", "design": {"dopant": "Eu", "codopant": "Lu", "share": 50, "cations": 12}, "added_cations_1e14_per_cm2": {"Eu": 5.44, "Lu": 5.44}, "method": "Learned potentials made this structure. NEP89 quenched the two films, and PET-MAD relaxed them, and then, with every mass set to 25 u, melted the middle of the stack at 5000 K, held it at 3200 K for 4.5 ps, cooled it to 1400 K in 9 ps and then to 100 K, and relaxed it. r²SCAN in VASP at 420 eV (PAW, Γ point, dipole correction) then relaxed it for up to 12 steps, towards 0.12 eV/Å. Atoms tagged 0 stayed where the potentials put them, and those tagged 2 moved as one body. A threshold shift is the vacuum step of a blank, which is the same stack with a layer of HfO₂, less this stack's. The learned potential is poor for open 4f shells, so it melted Y in place of Eu, and only the DFT relaxation tells the two apart. There Eu is trivalent, with its 4f electrons held in the core, so their levels are left out of the gap. Our DFT code has no PAW file of Eu, Gd or Yb with 4f in the core, so VASP calculated these cells. The undoped ones are our DFT code's. The blank's layer has as many cations as this one. What HSE06 adds to the blank is taken from a blank with eight. No cell was tested for whether bonds still join the silica to the hafnia.", "check_against_measurements": "At this dose the method failed its check. With La, Al and Y, mean shifts from the blank were 0.37 V off, where predicting no shift gives 0.29, though the three came out in the measured order. From the stack with no layer, which wasn't the check's zero, they were 0.20 V off. The measured values were interpolated or scaled from other doses, and the other elements and quantities are unchecked at this one. No measured shift was compared for Eu. No measured shift was compared for Lu.", "limits": "There is no silicon channel, gate metal or fixed charge, and the layer was put at the interface by hand. The potentials have no explicit long-range electrostatics. PET-MAD's energies favour large dipoles more than r²SCAN's do, so it probably exaggerates differences between layers. The slab's free faces can set its gap. The melt's height is fixed by an assumed volume for each oxide, which the added thickness mostly repeats.", "note": "This is one small glass. Its step scatters from glass to glass by 0.6 to 1.2 V, depending on the layer, so only the mean of many is a prediction. A state's shares are of its weight inside VASP's PAW spheres, and another division would give other shares.", "zero_of_the_shifts": "The blank only adds HfO₂ to HfO₂, which should shift nothing, yet its vacuum step lies 0.41 ± 0.05 V from that of the stack with no layer, for an unknown cause. So the zero of these shifts is unsure by about that much, and those from the blank were mostly more negative than the measured ones.", "threshold_shift_of_all_cells_V": {"mean": -0.545, "standard_error": 0.083, "cells": 128, "mean_from_the_stack_with_no_layer": -0.135}, "r2SCAN": {"vacuum_step_hafnia_less_silica_eV": -1.159, "slab_gap_eV": 3.453, "highest_filled_state_shares": {"Si": 0.0, "O": 0.88, "Hf": 0.05, "Lu": 0.02, "Eu": 0.05}, "lowest_empty_state_shares": {"Si": 0.0, "O": 0.13, "Hf": 0.86, "Lu": 0.01, "Eu": 0.0}, "threshold_shift_V": -0.77, "largest_force_left_eV_per_angstrom": 0.24, "dopants": {"Eu": {"effective_coordination_number": 5.27, "oxygen_bond_angstrom": 2.293, "share_of_its_oxygens_on_Si": 0.46, "share_of_its_oxygens_on_Hf": 0.46}, "Lu": {"effective_coordination_number": 5.16, "oxygen_bond_angstrom": 2.196, "share_of_its_oxygens_on_Si": 0.5, "share_of_its_oxygens_on_Hf": 0.42}}, "Si_O_Si_bridges": 40, "oxygens_on_one_Si": 16, "O_O_bonds": 0}, "structure_from_the_learned_potentials": {"cell_angstrom": [10.5, 10.5, 31.0], "elements": "Si Si O O Si O O Si O Si Si Si O O O O Si Si O O O O Si O O O O O Si O Si O O O O O Si O Si O Si O O O O O O O O O Si O Si Si Si Si O Si O O O O O Si Si O O O O O O Si O Hf O Hf O O O O O O O O O Hf O Hf Hf O O O O O O Hf Hf O Hf Hf O O O O O O Hf Hf O Hf Hf Hf O O Hf O Hf O O Hf O Hf O O Hf Hf O Hf O O O O O O Hf O O O O Hf O Hf O O Lu Eu Eu Lu O O O O O O O O O O O Eu Lu O O O Eu O O Eu O Lu O Lu Eu Lu", "tags": "011000010001101000101101010110100101011010111000000101110001111011010101222121111121211212211212111121122221112122212222222212112221112211221111111111111111111111111111111111", "positions_angstrom": [[4.136, 7.156, 6.595], [8.018, 9.354, 14.721], [8.139, 8.871, 11.444], [8.192, 3.64, 8.913], [0.783, 10.255, 6.247], [3.46, 0.611, 9.279], [5.888, 6.121, 8.814], [4.84, 6.174, 11.863], [10.328, 5.417, 8.192], [1.398, 2.364, 6.74], [1.23, 7.497, 6.166], [10.457, 5.702, 11.547], [7.542, 10.47, 13.626], [1.045, 3.868, 6.316], [2.702, 4.017, 10.952], [9.166, 0.664, 9.112], [3.33, 0.616, 7.672], [4.938, 7.411, 9.21], [4.569, 2.284, 10.808], [4.761, 0.127, 7.132], [4.381, 10.456, 16.792], [0.899, 4.912, 12.616], [5.347, 4.935, 7.791], [5.274, 10.376, 11.369], [4.253, 4.158, 8.701], [9.583, 5.813, 15.382], [7.31, 9.97, 7.348], [3.357, 6.072, 12.542], [9.61, 8.36, 11.272], [4.71, 5.647, 6.476], [8.563, 3.507, 10.538], [0.608, 2.029, 8.121], [0.932, 1.259, 5.611], [0.99, 0.714, 10.271], [3.703, 7.352, 8.154], [5.16, 4.786, 11.094], [5.804, 9.42, 7.416], [5.668, 3.134, 17.884], [1.147, 0.226, 11.781], [8.168, 1.87, 6.966], [10.428, 1.578, 9.491], [9.794, 10.191, 6.843], [0.38, 9.295, 11.772], [7.187, 9.546, 16.085], [3.086, 3.798, 13.619], [0.265, 6.257, 5.723], [1.03, 7.616, 7.795], [5.348, 8.243, 6.348], [2.071, 10.156, 7.265], [5.714, 8.797, 8.92], [7.937, 3.423, 7.34], [10.008, 2.753, 10.486], [8.584, 0.428, 7.59], [4.053, 0.712, 10.803], [4.18, 3.768, 10.298], [2.491, 4.712, 12.41], [6.418, 3.913, 7.163], [10.377, 4.962, 6.63], [2.784, 7.264, 5.738], [4.636, 7.411, 10.787], [0.939, 6.11, 10.304], [7.561, 2.864, 11.602], [2.8, 0.425, 11.902], [0.256, 6.779, 8.96], [4.326, 4.087, 14.838], [9.617, 9.527, 15.047], [2.973, 2.084, 7.042], [9.766, 7.843, 9.698], [0.846, 8.879, 5.396], [0.626, 1.118, 13.025], [8.918, 4.305, 6.385], [4.257, 10.147, 15.138], [3.508, 0.42, 25.54], [10.127, 7.418, 24.077], [5.994, 2.168, 23.777], [8.717, 5.673, 21.259], [5.991, 5.668, 23.784], [9.262, 3.827, 17.492], [2.304, 3.868, 21.292], [7.559, 3.189, 20.365], [6.742, 5.938, 20.979], [1.972, 7.29, 16.973], [0.742, 9.166, 23.784], [10.294, 1.983, 19.732], [0.74, 5.669, 23.79], [6.065, 0.283, 20.173], [3.844, 2.83, 15.746], [2.214, 2.169, 25.169], [5.921, 4.035, 19.672], [8.756, 3.917, 25.545], [8.717, 2.174, 23.581], [7.046, 5.879, 16.025], [10.066, 0.376, 21.92], [3.47, 2.175, 23.585], [4.73, 0.377, 21.949], [10.127, 3.918, 24.074], [3.408, 2.216, 21.504], [9.634, 7.689, 17.243], [0.39, 2.595, 17.68], [8.989, 2.192, 21.323], [5.992, 9.167, 23.781], [4.242, 5.446, 19.616], [9.719, 3.974, 21.944], [3.468, 9.166, 23.588], [3.505, 3.918, 25.543], [8.714, 5.667, 23.588], [2.213, 5.667, 25.173], [3.437, 9.276, 21.387], [4.583, 9.388, 19.711], [8.675, 9.27, 21.456], [2.213, 9.166, 25.172], [0.803, 0.193, 20.053], [8.756, 0.421, 25.535], [8.754, 7.418, 25.547], [7.462, 9.166, 25.169], [9.535, 7.439, 21.904], [10.13, 0.418, 24.068], [6.315, 3.917, 25.594], [3.465, 5.667, 23.587], [7.464, 2.169, 25.165], [3.504, 7.417, 25.542], [4.88, 0.419, 24.07], [6.317, 0.42, 25.594], [1.065, 3.916, 25.6], [3.544, 5.381, 21.483], [7.462, 5.667, 25.172], [7.048, 0.677, 18.538], [8.592, 5.937, 17.472], [1.067, 0.419, 25.595], [1.064, 7.42, 25.604], [6.314, 7.418, 25.597], [9.907, 7.047, 12.281], [9.682, 9.536, 19.737], [1.992, 8.936, 20.029], [4.876, 3.918, 24.069], [8.716, 9.164, 23.586], [4.161, 7.393, 21.763], [4.543, 7.402, 17.868], [0.742, 2.17, 23.781], [4.877, 7.416, 24.071], [4.844, 3.92, 21.87], [5.974, 7.198, 19.466], [6.948, 8.804, 20.526], [2.229, 0.607, 21.432], [7.604, 2.403, 17.161], [8.577, 9.577, 17.79], [2.983, 9.047, 17.942], [3.17, 5.633, 17.503], [4.614, 2.001, 19.891], [2.614, 10.094, 15.029], [6.707, 5.441, 18.54], [4.976, 8.8, 14.602], [7.665, 7.886, 14.175], [9.419, 1.118, 17.082], [2.16, 3.638, 17.936], [4.103, 5.468, 15.63], [7.845, 2.382, 15.0], [7.581, 0.622, 21.446], [0.926, 2.225, 15.733], [7.759, 5.643, 14.099], [3.782, 2.026, 17.698], [1.84, 0.76, 18.369], [5.717, 3.935, 14.038], [9.232, 5.876, 19.431], [9.711, 1.264, 14.818], [6.043, 6.639, 12.773], [4.736, 0.912, 14.193], [2.495, 1.636, 14.244], [7.189, 7.808, 18.047], [6.326, 8.878, 12.462], [9.061, 4.963, 11.168], [6.516, 1.982, 13.338], [0.3, 7.532, 15.528], [5.938, 7.653, 16.19]]}, "structure_after_r2SCAN": {"cell_angstrom": [10.5, 10.5, 31.0], "elements": "Si Si O O Si O O Si O Si Si Si O O O O Si Si O O O O Si O O O O O Si O Si O O O O O Si O Si O Si O O O O O O O O O Si O Si Si Si Si O Si O O O O O Si Si O O O O O O Si O Hf O Hf O O O O O O O O O Hf O Hf Hf O O O O O O Hf Hf O Hf Hf O O O O O O Hf Hf O Hf Hf Hf O O Hf O Hf O O Hf O Hf O O Hf Hf O Hf O O O O O O Hf O O O O Hf O Hf O O Lu Eu Eu Lu O O O O O O O O O O O Eu Lu O O O Eu O O Eu O Lu O Lu Eu Lu", "tags": "011000010001101000101101010110100101011010111000000101110001111011010101222121111121211212211212111121122221112122212222222212112221112211221111111111111111111111111111111111", "positions_angstrom": [[4.136, 7.156, 6.595], [8.067, 9.381, 14.552], [8.108, 8.83, 11.391], [8.192, 3.64, 8.913], [0.783, 10.255, 6.247], [3.46, 0.611, 9.279], [5.888, 6.121, 8.814], [4.772, 6.22, 11.857], [10.328, 5.417, 8.192], [1.398, 2.364, 6.74], [1.23, 7.497, 6.166], [10.461, 5.718, 11.517], [7.585, 10.513, 13.466], [1.045, 3.868, 6.316], [2.647, 4.037, 10.877], [9.166, 0.664, 9.112], [3.33, 0.616, 7.672], [4.938, 7.411, 9.21], [4.524, 2.3, 10.837], [4.761, 0.127, 7.132], [4.542, 10.584, 16.643], [0.868, 4.887, 12.578], [5.347, 4.935, 7.791], [5.347, 10.41, 11.3], [4.253, 4.158, 8.701], [9.625, 5.736, 15.198], [7.31, 9.97, 7.348], [3.259, 6.138, 12.467], [9.589, 8.354, 11.239], [4.71, 5.647, 6.476], [8.591, 3.522, 10.511], [0.608, 2.029, 8.121], [0.932, 1.259, 5.611], [1.014, 0.67, 10.199], [3.703, 7.352, 8.154], [5.09, 4.827, 11.094], [5.804, 9.42, 7.416], [5.742, 3.194, 17.702], [1.183, 0.17, 11.699], [8.168, 1.87, 6.966], [10.438, 1.567, 9.485], [9.794, 10.191, 6.843], [0.376, 9.265, 11.718], [7.21, 9.592, 15.893], [3.128, 3.836, 13.502], [0.265, 6.257, 5.723], [1.03, 7.616, 7.795], [5.348, 8.243, 6.348], [2.071, 10.156, 7.265], [5.714, 8.797, 8.92], [7.937, 3.423, 7.34], [10.03, 2.754, 10.473], [8.584, 0.428, 7.59], [4.081, 0.704, 10.783], [4.148, 3.778, 10.292], [2.46, 4.734, 12.336], [6.418, 3.913, 7.163], [10.377, 4.962, 6.63], [2.784, 7.264, 5.738], [4.601, 7.448, 10.771], [0.966, 6.14, 10.298], [7.586, 2.909, 11.581], [2.833, 0.312, 11.84], [0.256, 6.779, 8.96], [4.388, 4.115, 14.677], [9.658, 9.57, 14.896], [2.973, 2.084, 7.042], [9.743, 7.82, 9.676], [0.846, 8.879, 5.396], [0.66, 1.123, 12.884], [8.918, 4.305, 6.385], [4.373, 10.201, 15.028], [3.569, 0.45, 25.263], [10.189, 7.447, 23.8], [6.055, 2.198, 23.5], [8.808, 5.706, 21.015], [6.053, 5.697, 23.507], [9.342, 3.858, 17.325], [2.385, 3.887, 21.01], [7.633, 3.205, 20.118], [6.843, 5.984, 20.748], [2.062, 7.247, 16.676], [0.804, 9.196, 23.507], [10.367, 2.014, 19.52], [0.802, 5.698, 23.513], [6.147, 0.302, 19.938], [3.934, 2.872, 15.603], [2.276, 2.198, 24.892], [6.0, 4.088, 19.474], [8.818, 3.946, 25.268], [8.779, 2.203, 23.304], [7.107, 5.853, 15.854], [10.15, 0.409, 21.671], [3.532, 2.205, 23.308], [4.812, 0.406, 21.694], [10.189, 3.948, 23.797], [3.487, 2.253, 21.246], [9.728, 7.653, 17.014], [0.493, 2.65, 17.513], [9.056, 2.222, 21.074], [6.054, 9.197, 23.504], [4.345, 5.506, 19.393], [9.791, 3.998, 21.691], [3.53, 9.196, 23.311], [3.567, 3.947, 25.266], [8.776, 5.697, 23.311], [2.275, 5.696, 24.896], [3.527, 9.305, 21.111], [4.679, 9.406, 19.473], [8.771, 9.299, 21.196], [2.275, 9.196, 24.895], [0.897, 0.243, 19.834], [8.818, 0.45, 25.258], [8.816, 7.448, 25.27], [7.524, 9.196, 24.892], [9.628, 7.47, 21.656], [10.192, 0.448, 23.791], [6.377, 3.946, 25.317], [3.526, 5.697, 23.31], [7.526, 2.198, 24.888], [3.566, 7.447, 25.265], [4.942, 0.448, 23.793], [6.379, 0.45, 25.318], [1.126, 3.946, 25.324], [3.58, 5.421, 21.221], [7.524, 5.696, 24.895], [7.113, 0.73, 18.325], [8.679, 5.928, 17.259], [1.129, 0.449, 25.318], [1.126, 7.45, 25.327], [6.376, 7.448, 25.32], [9.919, 7.053, 12.266], [9.82, 9.542, 19.528], [2.074, 8.99, 19.778], [4.938, 3.947, 23.792], [8.778, 9.194, 23.309], [4.236, 7.426, 21.518], [4.63, 7.418, 17.627], [0.804, 2.199, 23.504], [4.939, 7.445, 23.794], [4.89, 3.965, 21.616], [6.066, 7.223, 19.222], [7.068, 8.836, 20.242], [2.325, 0.647, 21.186], [7.679, 2.456, 17.05], [8.684, 9.583, 17.578], [3.011, 9.092, 17.621], [3.277, 5.676, 17.293], [4.698, 2.023, 19.664], [2.72, 10.087, 15.03], [6.824, 5.458, 18.347], [5.05, 8.847, 14.452], [7.711, 7.9, 14.042], [9.49, 1.196, 16.922], [2.265, 3.68, 17.74], [4.202, 5.513, 15.434], [7.806, 2.477, 14.884], [7.68, 0.634, 21.183], [0.976, 2.309, 15.573], [7.768, 5.514, 13.896], [3.882, 2.089, 17.535], [1.909, 0.852, 18.158], [5.75, 3.941, 13.839], [9.348, 5.905, 19.209], [9.7, 1.352, 14.652], [5.974, 6.686, 12.762], [4.792, 0.93, 14.026], [2.531, 1.649, 14.124], [7.258, 7.795, 17.789], [6.309, 8.891, 12.41], [9.07, 4.992, 11.111], [6.534, 1.977, 13.236], [0.346, 7.509, 15.227], [6.048, 7.635, 15.97]]}, "run_times": ["melt and quench of 2 cells with the learned potential PET-MAD, 64 runs (174 atoms): 2,977 to 5,186 s each on 4 vCPUs (AMD EPYC, Intel Xeon).", "r²SCAN relaxation in VASP, 128 runs (174 atoms): 2,202 to 7,858 s each on 16 vCPUs (AMD EPYC, Intel Xeon).", "HSE06 single point in VASP, 4 runs (174 atoms): 1,638 to 2,605 s each on 16 vCPUs (AMD EPYC, Intel Xeon)."]}